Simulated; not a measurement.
{"material": "amorphous SiO₂/largely crystalline HfO₂ with an oxide layer of 75% Li and 25% V", "family": "dipole layers between amorphous silica and largely crystalline hafnia", "design": {"dopant": "V", "codopant": "Li", "share": 75}, "added_cations_1e14_per_cm2": {"Li": 5.44, "V": 1.81}, "method": "Learned potentials made this structure. NEP89 quenched the two films, and PET-MAD relaxed them, and then, with every mass set to 25 u, melted the middle of the stack at 5000 K, held it at 3200 K for 4.5 ps, cooled it to 1400 K in 9 ps and then to 100 K, and relaxed it. r²SCAN at 500 eV (PAW, Γ point, dipole correction) then relaxed it for up to 12 steps, towards 0.12 eV/Å. Atoms tagged 0 stayed where the potentials put them, and those tagged 2 moved as one body. The undoped stacks' and crystalline oxides' values were calculated beforehand in the DFT code, with the same PAW files. A threshold shift is the vacuum step of a blank, which is the same stack with a layer of HfO₂, less this stack's.", "check_against_measurements": "This method missed its check: for six elements, differences between mean shifts were 0.32 V off, where 0.25 was allowed and predicting no change gives 0.44. That supports a large change's direction, and not its size. The other quantities are unchecked. No measured shift was compared for Li. No measured shift was compared for V.", "limits": "There is no silicon channel, gate metal or fixed charge, and the layer was put at the interface by hand. The potentials have no explicit long-range electrostatics. PET-MAD's energies favour large dipoles more than r²SCAN's do, so it probably exaggerates differences between layers. The slab's free faces can set its gap. The melt's height is fixed by an assumed volume for each oxide, which the added thickness mostly repeats.", "note": "This is one small glass. Its step scatters from glass to glass by 0.6 to 1.2 V, depending on the layer, so only the mean of many is a prediction. A state's shares are as the DFT code divides it among the atoms, and another division would give other shares.", "zero_of_the_shifts": "The blank only adds HfO₂ to HfO₂, which should shift nothing, yet its vacuum step lies 0.26 ± 0.05 V from that of the stack with no layer, for an unknown cause. So the zero of these shifts is unsure by about that much, and those from the blank were mostly more negative than the measured ones.", "threshold_shift_of_all_cells_V": {"mean": -0.813, "standard_error": 0.087, "cells": 126, "mean_from_the_stack_with_no_layer": -0.547}, "r2SCAN": {"vacuum_step_hafnia_less_silica_eV": -2.545, "slab_gap_eV": 1.14, "highest_filled_state_shares": {"O": 0.93, "Si": 0.05, "Hf": 0.0, "V": 0.0, "Li": 0.02}, "lowest_empty_state_shares": {"O": 0.24, "Si": 0.01, "Hf": 0.01, "V": 0.73, "Li": 0.0}, "threshold_shift_V": 0.768, "largest_force_left_eV_per_angstrom": 0.102, "dopants": {"Li": {"effective_coordination_number": 2.55, "oxygen_bond_angstrom": 1.911, "share_of_its_oxygens_on_Si": 0.86, "share_of_its_oxygens_on_Hf": 0.29}, "V": {"effective_coordination_number": 3.71, "oxygen_bond_angstrom": 1.723, "share_of_its_oxygens_on_Si": 0.25, "share_of_its_oxygens_on_Hf": 0.38}}, "Si_O_Si_bridges": 42, "oxygens_on_one_Si": 12, "O_O_bonds": 0}, "structure_from_the_learned_potentials": {"cell_angstrom": [10.5, 10.5, 28.0], "elements": "O O Si O Si Si Si O O O O Si O O O O O O O Si O Si O Si O Si Si O O Si O Si O O O O O Si O O Si O Si Si O O Si O O O O Si Si O O O Si O Si O O O O O O O O Si O Si Si O O O O O Hf O O Hf Hf Hf O O Hf O O O O O Hf O O Hf Hf Hf Hf O O O O O Hf O Hf O O O Hf O O O O O O O Hf Hf Hf Hf Hf O Hf Hf O O O O O O Hf O O Hf O O O Hf O O Hf O O O V O Li O Li Li O Li V O Li Li O O O O", "tags": "1010111001001001011010101001001001000011101110100000010011100111011000101121211111112112222112121211112112212112222211111121211111112111122111111111111111111111", "positions_angstrom": [[3.674, 1.43, 9.908], [4.858, 1.587, 7.476], [4.864, 6.701, 9.348], [4.294, 5.002, 6.554], [8.221, 0.3, 13.665], [4.711, 1.228, 11.181], [0.586, 9.437, 13.847], [9.667, 4.363, 5.959], [8.791, 8.791, 8.102], [4.104, 10.453, 12.093], [9.619, 6.216, 7.622], [8.195, 3.984, 6.58], [3.902, 5.504, 9.886], [8.882, 0.385, 5.008], [7.023, 5.058, 6.224], [8.112, 0.235, 12.061], [2.601, 3.229, 5.743], [3.88, 8.86, 14.3], [8.069, 2.626, 10.664], [2.325, 1.642, 5.844], [2.702, 6.874, 11.766], [7.65, 1.052, 5.853], [0.592, 8.37, 12.61], [9.894, 7.629, 8.359], [6.224, 3.812, 14.088], [5.708, 5.776, 6.811], [1.197, 8.036, 6.083], [0.128, 5.91, 11.878], [0.794, 8.129, 7.68], [0.125, 5.529, 6.528], [5.37, 7.563, 10.569], [8.999, 10.402, 8.108], [2.305, 1.253, 7.447], [4.889, 3.246, 16.405], [0.942, 1.291, 5.101], [7.701, 0.554, 7.405], [5.988, 5.991, 8.399], [3.509, 1.893, 8.354], [4.829, 5.192, 12.308], [8.173, 6.975, 12.109], [3.482, 10.3, 13.643], [0.524, 9.231, 5.23], [4.863, 3.799, 13.21], [3.431, 5.392, 11.411], [8.904, 3.695, 15.259], [8.339, 3.732, 8.176], [1.24, 6.871, 12.516], [3.242, 3.494, 8.363], [4.696, 9.592, 6.92], [5.389, 7.23, 6.15], [7.774, 2.646, 5.801], [4.857, 0.524, 6.218], [4.173, 8.086, 6.827], [8.588, 5.067, 10.431], [3.883, 7.493, 8.321], [3.593, 0.827, 5.235], [8.986, 3.652, 9.688], [2.296, 2.78, 16.578], [9.248, 6.383, 11.099], [1.544, 5.079, 7.188], [6.196, 0.616, 5.32], [9.78, 10.352, 13.963], [4.8, 2.524, 12.161], [9.87, 7.381, 9.948], [0.556, 6.672, 5.462], [8.83, 0.377, 9.636], [6.15, 0.851, 10.533], [10.387, 0.167, 5.588], [2.803, 8.039, 5.967], [2.924, 4.26, 6.958], [7.783, 1.035, 10.697], [10.269, 0.291, 7.198], [5.248, 2.883, 19.706], [8.682, 1.044, 20.198], [6.3, 4.623, 21.169], [2.753, 9.981, 16.628], [2.025, 6.369, 22.146], [5.407, 6.398, 19.296], [3.312, 1.2, 18.464], [1.689, 6.37, 18.448], [6.907, 2.754, 15.779], [3.869, 1.4, 16.458], [5.817, 0.932, 16.492], [8.7, 8.182, 20.183], [9.71, 1.121, 21.923], [7.987, 6.375, 18.663], [0.781, 1.15, 18.947], [6.298, 1.123, 21.176], [8.496, 2.87, 22.27], [3.355, 8.121, 22.107], [7.188, 6.375, 20.55], [7.811, 9.849, 18.47], [10.226, 2.808, 17.35], [2.026, 9.867, 22.149], [4.245, 8.16, 20.2], [7.189, 2.872, 20.551], [1.664, 2.926, 18.493], [8.494, 6.365, 22.266], [7.928, 2.822, 18.577], [7.264, 4.743, 16.855], [7.407, 9.599, 14.445], [0.763, 8.085, 18.995], [9.712, 4.621, 21.91], [2.313, 6.585, 16.522], [7.07, 9.852, 16.433], [3.351, 1.119, 22.096], [0.274, 2.863, 21.207], [9.493, 6.515, 14.65], [7.189, 9.873, 20.554], [8.671, 4.586, 20.181], [2.862, 6.354, 20.278], [8.494, 9.867, 22.276], [0.273, 6.368, 21.21], [0.272, 9.867, 21.219], [6.298, 8.123, 21.177], [0.986, 4.616, 22.983], [4.245, 4.6, 20.189], [4.308, 1.123, 20.267], [6.427, 6.569, 17.226], [8.973, 4.523, 18.135], [3.371, 4.615, 16.071], [3.164, 4.664, 18.296], [9.711, 8.121, 21.919], [9.303, 8.153, 18.195], [3.353, 4.623, 22.095], [4.767, 6.164, 16.122], [0.57, 4.658, 18.823], [2.78, 9.841, 20.274], [5.501, 8.541, 16.881], [2.423, 4.208, 11.626], [3.67, 8.15, 16.204], [5.249, 9.878, 19.713], [0.985, 1.121, 22.992], [9.27, 1.062, 18.199], [10.27, 6.504, 17.22], [1.593, 6.374, 14.02], [8.269, 1.084, 16.48], [2.024, 2.868, 22.144], [0.984, 8.115, 22.991], [3.238, 8.1, 18.374], [1.755, 9.872, 18.405], [7.639, 1.733, 14.101], [10.267, 9.845, 17.564], [2.775, 2.97, 20.283], [0.403, 6.681, 15.376], [3.937, 1.058, 14.504], [4.071, 8.47, 11.46], [3.547, 3.948, 14.177], [1.923, 3.404, 13.172], [8.253, 7.837, 13.697], [1.86, 10.372, 13.582], [1.644, 3.723, 10.007], [0.026, 3.28, 15.528], [0.58, 2.443, 14.257], [6.411, 6.592, 11.715], [8.004, 3.815, 13.303], [10.497, 3.291, 9.645], [7.913, 7.89, 16.637], [0.956, 4.734, 15.669], [0.687, 8.47, 15.21]]}, "structure_after_r2SCAN": {"cell_angstrom": [10.5, 10.5, 28.0], "elements": "O O Si O Si Si Si O O O O Si O O O O O O O Si O Si O Si O Si Si O O Si O Si O O O O O Si O O Si O Si Si O O Si O O O O Si Si O O O Si O Si O O O O O O O O Si O Si Si O O O O O Hf O O Hf Hf Hf O O Hf O O O O O Hf O O Hf Hf Hf Hf O O O O O Hf O Hf O O O Hf O O O O O O O Hf Hf Hf Hf Hf O Hf Hf O O O O O O Hf O O Hf O O O Hf O O Hf O O O V O Li O Li Li O Li V O Li Li O O O O", "tags": "1010111001001001011010101001001001000011101110100000010011100111011000101121211111112112222112121211112112212112222211111121211111112111122111111111111111111111", "positions_angstrom": [[3.751, 1.46, 9.916], [4.858, 1.587, 7.476], [4.884, 6.718, 9.332], [4.294, 5.002, 6.554], [8.559, 0.379, 13.563], [4.868, 1.319, 11.115], [0.91, 9.562, 13.785], [9.667, 4.363, 5.959], [8.791, 8.791, 8.102], [4.39, 10.546, 12.08], [9.619, 6.216, 7.622], [8.195, 3.984, 6.58], [3.946, 5.499, 9.864], [8.882, 0.385, 5.008], [7.023, 5.058, 6.224], [8.195, 0.247, 12.002], [2.601, 3.229, 5.743], [4.312, 9.034, 14.324], [8.246, 2.685, 10.736], [2.325, 1.642, 5.844], [2.881, 6.939, 11.723], [7.65, 1.052, 5.853], [0.861, 8.492, 12.556], [9.894, 7.629, 8.359], [6.586, 3.863, 13.887], [5.708, 5.776, 6.811], [1.197, 8.036, 6.083], [0.269, 6.022, 11.894], [0.794, 8.129, 7.68], [0.125, 5.529, 6.528], [5.442, 7.583, 10.528], [8.999, 10.402, 8.108], [2.305, 1.253, 7.447], [5.459, 3.494, 16.359], [0.942, 1.291, 5.101], [7.701, 0.554, 7.405], [5.988, 5.991, 8.399], [3.509, 1.893, 8.354], [5.038, 5.272, 12.22], [8.313, 7.098, 12.114], [3.832, 10.437, 13.649], [0.524, 9.231, 5.23], [5.159, 3.901, 13.127], [3.578, 5.438, 11.415], [9.295, 3.828, 15.139], [8.339, 3.732, 8.176], [1.426, 6.967, 12.473], [3.242, 3.494, 8.363], [4.696, 9.592, 6.92], [5.389, 7.23, 6.15], [7.774, 2.646, 5.801], [4.857, 0.524, 6.218], [4.173, 8.086, 6.827], [8.673, 5.131, 10.468], [3.883, 7.493, 8.321], [3.593, 0.827, 5.235], [9.072, 3.748, 9.656], [2.882, 3.076, 16.618], [9.37, 6.451, 11.126], [1.544, 5.079, 7.188], [6.196, 0.616, 5.32], [10.143, 10.54, 13.748], [4.994, 2.625, 12.087], [9.959, 7.415, 9.944], [0.556, 6.672, 5.462], [8.948, 0.454, 9.607], [6.29, 0.972, 10.423], [10.387, 0.167, 5.588], [2.803, 8.039, 5.967], [2.924, 4.26, 6.958], [7.906, 1.089, 10.656], [10.269, 0.291, 7.198], [5.818, 3.167, 19.708], [9.258, 1.31, 20.203], [6.872, 4.908, 21.17], [3.277, 10.21, 16.647], [2.597, 6.654, 22.147], [5.958, 6.671, 19.323], [3.881, 1.45, 18.45], [2.254, 6.637, 18.432], [7.401, 2.971, 15.605], [4.363, 1.626, 16.414], [6.3, 1.156, 16.341], [9.277, 8.471, 20.184], [10.282, 1.405, 21.925], [8.522, 6.672, 18.675], [1.325, 1.447, 18.938], [6.87, 1.407, 21.178], [9.068, 3.155, 22.272], [3.926, 8.406, 22.108], [7.76, 6.66, 20.552], [8.348, 10.137, 18.476], [10.734, 3.099, 17.34], [2.597, 10.151, 22.151], [4.808, 8.436, 20.196], [7.76, 3.156, 20.552], [2.232, 3.203, 18.506], [9.066, 6.65, 22.267], [8.511, 3.116, 18.632], [7.858, 5.032, 16.85], [7.829, 9.734, 14.473], [1.325, 8.357, 18.984], [10.284, 4.906, 21.912], [2.829, 6.798, 16.483], [7.583, 10.107, 16.446], [3.922, 1.404, 22.098], [0.845, 3.148, 21.209], [9.818, 6.688, 14.707], [7.76, 10.158, 20.555], [9.245, 4.907, 20.187], [3.417, 6.632, 20.286], [9.065, 10.152, 22.278], [0.844, 6.653, 21.211], [0.844, 10.151, 21.22], [6.869, 8.407, 21.179], [1.557, 4.901, 22.985], [4.819, 4.889, 20.191], [4.874, 1.408, 20.262], [7.006, 6.834, 17.213], [9.54, 4.834, 18.142], [3.966, 4.843, 16.084], [3.748, 4.948, 18.304], [10.282, 8.406, 21.921], [9.868, 8.439, 18.192], [3.924, 4.907, 22.097], [5.331, 6.417, 16.123], [1.15, 4.918, 18.85], [3.342, 10.114, 20.274], [6.043, 8.79, 16.894], [2.573, 4.268, 11.717], [4.211, 8.356, 16.229], [5.812, 10.157, 19.718], [1.557, 1.406, 22.994], [9.795, 1.358, 18.184], [10.778, 6.742, 17.279], [1.855, 6.534, 13.979], [8.763, 1.356, 16.468], [2.596, 3.153, 22.145], [1.556, 8.4, 22.992], [3.792, 8.333, 18.371], [2.293, 10.157, 18.416], [8.06, 1.843, 13.983], [10.811, 10.14, 17.582], [3.352, 3.236, 20.286], [0.759, 6.851, 15.363], [4.265, 1.234, 14.475], [4.221, 8.553, 11.43], [3.947, 4.099, 14.208], [2.354, 3.358, 13.264], [8.483, 7.899, 13.726], [2.221, 10.452, 13.559], [1.74, 3.853, 10.042], [0.4, 3.48, 15.509], [1.081, 2.518, 14.398], [6.588, 6.647, 11.616], [8.103, 3.332, 12.652], [10.591, 3.438, 9.592], [8.473, 8.172, 16.652], [1.273, 4.945, 15.676], [0.979, 8.664, 15.176]]}, "run_times": ["melt and quench of 2 cells with the learned potential PET-MAD, 64 runs (160 atoms): 2,052 to 5,844 s each on 4 vCPUs (AMD EPYC, Intel Xeon).", "r²SCAN relaxation, 127 runs (160 atoms): 99 to 671 s each on 16 vCPUs (AMD EPYC, Intel Xeon).", "HSE06 single point, 4 runs (160 atoms): 463 to 882 s each on 16 vCPUs (AMD EPYC, Intel Xeon)."]}